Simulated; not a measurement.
{"film": "amorphous Ga–Zn oxide (Ga:Zn = 1:1)", "defect": "one H in an oxygen vacancy", "method": "Plane-wave PAW DFT in VASP 6.6.1, with the potentials In_d, Ga_d_GW, Zn, O and H, at 450 eV, in a periodic amorphous cell of about 72 metal atoms, made self-consistent at the one k-point (¼, ¼, ¼). Each run begins with a rough one in PBEsol, which in a charged cell gives a BRMIX warning, as it starts from neutral atoms. Every run is a single point at a structure that r²SCAN relaxed in our DFT code, in a cell that a learned potential had quenched. A defect's structure is a minimum from a search about one site. It needn't be the lowest there, nor its charge the stable one. The cell has one defect for about 100 O, and a uniform background cancels any charge. Its O are matched to the perfect film's by the least movement, which also names any vacant site, and a distance from the defect is from the nearest of that site and its H. r²SCAN and LAK are meta-GGAs, and HSE06 is a screened hybrid. A hyperfine coupling, as ESR or ENDOR sees it, is between the cell's one unpaired electron and a nucleus, with the atoms at rest, scalar relativity and no spin–orbit coupling. It has an isotropic (Fermi contact) part and a dipolar one, and its principal values include both. The core's polarisation is included for O, and left out for the metals. The nuclear g-factors are 5.586 for ¹H, −0.758 for ¹⁷O, 1.231 for ¹¹⁵In, 1.344 for ⁶⁹Ga and 0.350 for ⁶⁷Zn, from PySCF's table. An atom's spin is that within its own sphere, so the atoms' spins add up to less than one, and H's small sphere holds only about 37% of a neutral H atom's. The spread is the share of the atoms over which the spin lies, by the participation ratio of their spins' sizes. The pattern's standard deviation is that in field of all the ESR lines together, resolved splittings included, from the couplings of all the cell's In, Ga and H, taken as those isotopes, over all directions, at a g of 2 and in a much greater field. It isn't one line's width, and where one nucleus gives most of it, ESR may see separate lines. In, Ga and Zn count as bonded to O within 2.65, 2.35 and 2.5 Å, and to H within 2.45, 2.2 and 2.25, and H to O within 1.3.", "film's_making": "The film is modelled by 8 cubic, periodic and stoichiometric cells of 162 atoms, with no surface and no hydrogen of their own. A learned potential cooled each from a melt, at 10 K/ps from 1,900 to 700 K, at no pressure. r²SCAN relaxed the cells to zero pressure, though a cube keeps a shear stress of about 1 GPa, and aged them: it put a vacancy (neutral, and +2) or a proton at each O, or a hydride beside each metal atom, relaxed, undid that and relaxed again, and kept any form that was over 0.04 eV lower with no O–O or metal–metal bond. A wider search can still find lower ones. A sputtered or ALD film isn't made so, and its structure may differ.", "known_errors": "Such a form is almost never the stable one, and many sites have none. Of about 2,100, 99% lay over the mean of the two neighbouring charges in HSE06, and a neutral H atom by 1.7 to 3.2 eV. In eight small radicals in r²SCAN, each element's largest principal values were on average within 3% of those of PySCF with all electrons. In another, whose spin lies in a p orbital of O, r²SCAN's isotropic part there was 50% too large, and HSE06's 4%. At a Zn with spin in its d shell, the core's term that is left out can exceed the isotropic coupling. In six defects' cells in r²SCAN, four k-points moved the largest isotropic coupling by at most 3%, though in three the gap closed, so a larger cell, which wasn't tried, might not hold the electron so. LAK's and HSE06's values are at r²SCAN's structure, and would differ at their own. No second code has repeated a film.", "lab_check": "Against the largest principal values at ten nuclei, of interstitial Zn in ZnSe, H in CaF₂, muonium in MgO and the radicals ZnH, GaO and InO, HSE06's median miss was 5%, with eight within 30%, which passes our bars of 15% and three quarters. r²SCAN's was 5%, and LAK's 6%. But the only Ga and In among them, in GaO and InO, were 46 and 68% too small in HSE06, 30 and 44% in r²SCAN, and 10 and 12% in LAK. We found no measured coupling of a vacancy, or in a film.", "series": "Hyperfine couplings: single H atoms in oxygen vacancies in amorphous Ga–Zn oxide (Ga:Zn = 1:1)", "cell": {"name": "cell 2, site 115, from a later search", "atoms_with_no_defect": "Ga36 Zn36 O90", "side_Å": 12.53, "film's_density_g/cm³": 5.17}, "charge": "0", "hydrogen_is": "H on metal", "metals_about_the_vacant_site_in_the_perfect_film": "Ga2Zn", "atoms_within_4_Å_of_the_defect_or_described_below,_by_their_numbers_in_this_cell,_xyz_in_Å": "the vacant site: 3.18 0.52 -0.01; H 161: 0.00 0.00 0.00; Ga 32: 0.52 -0.27 -1.44; Ga 17: 2.40 0.13 1.35; Zn 52: 2.67 1.85 -1.02; Zn 49: -0.68 -1.65 1.58; O 152: 1.23 -1.29 1.61; O 128: 4.60 -1.46 -0.64; O 121: 3.83 -0.80 2.04; Zn 66: 5.25 0.21 -1.50; O 132: 4.04 1.43 -2.30; O 135: 4.22 2.38 1.62; O 103: -0.98 -0.79 -2.41; O 97: 1.19 1.26 -2.20; Zn 40: -2.13 0.81 -1.91; O 156: -2.05 -2.20 0.33; O 129: 6.17 1.02 0.00; O 87: 1.82 -1.53 -1.92; O 90: 1.70 1.45 2.50; O 158: -1.43 2.49 -1.34; Ga 26: 3.16 -2.50 -1.10; O 144: 2.26 3.63 -0.31; Ga 22: 5.71 1.25 1.91; Zn 43: -1.61 -2.47 -1.67; Ga 7: 5.52 -1.80 0.97; O 119: -1.32 -0.72 3.21; Zn 41: 0.06 0.94 3.43; O 95: -3.44 0.24 1.17; Ga 33: 3.06 2.68 3.01; Zn 68: 3.92 4.30 0.83; O 107: -3.74 -0.26 -1.24; Ga 30: 1.77 -3.07 1.79; O 106: -6.07 -0.56 1.99; Ga 34: 4.26 -0.61 3.85; Ga 20: 0.77 1.95 -3.84", "electrons": "one more than O²⁻, OH⁻, H⁻ and H₂ need", "energy_over_the_mean_of_the_two_neighbouring_charges'_forms_in_HSE06_in_dft,_which_is_positive_if_this_form_is_never_the_stable_one_eV": 1.22, "spin's_spread": {"r²SCAN": 0.037, "LAK": 0.038, "HSE06": 0.033}, "atom_with_the_most_spin_in_its_sphere": {"r²SCAN": "Ga 17", "LAK": "Ga 17", "HSE06": "Ga 17"}, "nuclei,_which_are_any_H_and_the_atoms_with_the_most_spin_or_contact_density": [{"nucleus": "¹H of atom 161", "neighbours_(and_how_many_O_each_metal_has)": "Ga at 1.56 Å (3 O); nearest O at 2.40 and 2.72 Å", "spin_in_s,_p_and_d": {"r²SCAN": "0.014 0.000 0.000", "LAK": "0.014 0.000 0.000", "HSE06": "0.013 0.000 0.000"}, "isotropic_coupling_MHz": {"r²SCAN": 57.0, "LAK": 56.6, "HSE06": 49.7}, "principal_values_MHz": {"r²SCAN": [54.6, 55.2, 61.4], "LAK": [54.1, 54.7, 61.0], "HSE06": [46.9, 47.5, 54.6]}}, {"nucleus": "⁶⁹Ga of atom 17", "neighbours": "O at 1.84, 1.85 and 1.89 Å; nearest metal Zn at 2.94 Å", "from_the_defect_Å": 1.62, "in_the_perfect_film": "O at 1.77, 1.85, 1.86 and 1.90 Å; nearest metal Ga at 3.07 Å", "moved_from_there_Å": 0.26, "spin_in_s,_p_and_d": {"r²SCAN": "0.102 0.119 0.006", "LAK": "0.104 0.117 0.005", "HSE06": "0.106 0.123 0.008"}, "isotropic_coupling_MHz": {"r²SCAN": 1946, "LAK": 2011, "HSE06": 1998}, "principal_values_MHz": {"r²SCAN": [1870, 1872, 2097], "LAK": [1931, 1932, 2169], "HSE06": [1919, 1920, 2154]}}, {"nucleus": "⁶⁷Zn of atom 52", "neighbours": "O at 1.93, 1.95 and 1.99 Å; nearest metal Zn at 2.89 Å", "from_the_defect_Å": 1.74, "in_the_perfect_film": "O at 1.93, 1.95, 1.99 and 2.01 Å; nearest metal Zn at 2.75 Å", "moved_from_there_Å": 0.22, "spin_in_s,_p_and_d": {"r²SCAN": "0.027 0.041 0.015", "LAK": "0.025 0.040 0.016", "HSE06": "0.029 0.042 0.012"}, "isotropic_coupling_MHz": {"r²SCAN": 119, "LAK": 106, "HSE06": 120}, "principal_values_MHz": {"r²SCAN": [109, 112, 136], "LAK": [95, 99, 125], "HSE06": [110, 113, 137]}}, {"nucleus": "¹⁷O of atom 90", "neighbours_(and_how_many_O_each_metal_has)": "Ga at 1.89 Å (3 O), Ga at 1.90 Å (4 O), Zn at 1.95 Å (4 O)", "from_the_defect_Å": 3.06, "in_the_perfect_film": "Ga at 1.85 Å (4 O), Ga at 1.91 Å (4 O), Zn at 1.96 Å (4 O)", "moved_from_there_Å": 0.13, "spin_in_s,_p_and_d": {"r²SCAN": "0.004 0.049 0.000", "LAK": "0.005 0.052 0.000", "HSE06": "0.005 0.048 0.000"}, "isotropic_coupling_MHz": {"r²SCAN": -38.2, "LAK": -40.6, "HSE06": -38.2}, "principal_values_MHz": {"r²SCAN": [-28.0, -28.1, -58.4], "LAK": [-30.5, -30.7, -60.6], "HSE06": [-28.1, -28.2, -58.1]}}, {"nucleus": "¹⁷O of atom 152", "neighbours_(and_how_many_O_each_metal_has)": "Ga at 1.85 Å (3 O), Ga at 1.87 Å (4 O), Zn at 1.94 Å (4 O)", "from_the_defect_Å": 2.4, "in_the_perfect_film": "Ga at 1.86 Å (4 O), Ga at 1.87 Å (4 O), Zn at 1.93 Å (4 O)", "moved_from_there_Å": 1.51, "spin_in_s,_p_and_d": {"r²SCAN": "0.002 0.038 0.000", "LAK": "0.002 0.039 0.000", "HSE06": "0.002 0.037 0.000"}, "isotropic_coupling_MHz": {"r²SCAN": -18.4, "LAK": -20.8, "HSE06": -17.4}, "principal_values_MHz": {"r²SCAN": [-10.2, -10.7, -34.4], "LAK": [-12.8, -13.2, -36.3], "HSE06": [-9.5, -9.9, -32.8]}}, {"nucleus": "⁶⁹Ga of atom 34", "neighbours": "O at 1.83, 1.83, 1.86 and 1.86 Å; nearest metal Ga at 3.05 Å", "from_the_defect_Å": 4.16, "in_the_perfect_film": "O at 1.83, 1.83, 1.86 and 1.92 Å; nearest metal Ga at 3.04 Å", "moved_from_there_Å": 0.35, "spin_in_s,_p_and_d": {"r²SCAN": "0.002 0.002 0.001", "LAK": "0.002 0.002 0.001", "HSE06": "0.002 0.002 0.001"}, "isotropic_coupling_MHz": {"r²SCAN": 33.9, "LAK": 31.3, "HSE06": 30.2}, "principal_values_MHz": {"r²SCAN": [31.9, 32.3, 37.4], "LAK": [29.2, 29.6, 35.1], "HSE06": [28.3, 28.7, 33.7]}}, {"nucleus": "⁶⁹Ga of atom 20", "neighbours": "O at 1.82, 1.83, 1.83 and 1.98 Å; nearest metal Ga at 3.00 Å", "from_the_defect_Å": 4.38, "in_the_perfect_film": "O at 1.84, 1.84, 1.84 and 1.98 Å; nearest metal Ga at 2.98 Å", "moved_from_there_Å": 0.07, "spin_in_s,_p_and_d": {"r²SCAN": "0.001 0.002 0.001", "LAK": "0.001 0.002 0.001", "HSE06": "0.001 0.002 0.001"}, "isotropic_coupling_MHz": {"r²SCAN": 22.5, "LAK": 21.5, "HSE06": 21.5}, "principal_values_MHz": {"r²SCAN": [20.9, 21.1, 25.5], "LAK": [19.9, 20.0, 24.7], "HSE06": [20.0, 20.1, 24.4]}}], "ESR_pattern's_standard_deviation_mT": {"whole": {"r²SCAN": 77.9, "LAK": 80.5, "HSE06": 79.9}, "without_the_nucleus_that_adds_most": {"r²SCAN": 2.2, "LAK": 2.1, "HSE06": 1.9}}, "run_times": ["r²SCAN single point with spin, and hyperfine couplings, in VASP (162 atoms): 1,571 s on 16 vCPUs (Intel Xeon).", "LAK single point with spin, and hyperfine couplings, in VASP (162 atoms): 1,584 s on 16 vCPUs (AMD EPYC).", "HSE06 single point with spin, and hyperfine couplings, in VASP (162 atoms): 4,214 s on 32 vCPUs (Intel Xeon)."]}